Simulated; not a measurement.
{"formula": "Cs4ZnBi2", "space_group": "C222_1", "property": "effective masses", "method": {"name": "r²SCAN+rVV10 without spin–orbit coupling or phonons, as the bare bands' conductivity masses, averaged over each edge's carriers at 300 K", "program": "The DFT code and BoltzTraP2 26.3.1", "known_error": "Without spin–orbit coupling, masses in compounds of Tl, Pb, Bi, Po or At can be far off, and in our tests on two lead chalcogenides were about four times the measured ones or more."}, "notes": ["A carrier's mass is the harmonic mean over directions.", "The distance to the next band is the least at one k-point, among the states within 0.1 eV of the edge.", "Spin–orbit coupling on its heavy atoms can change the masses markedly.", "Coordinates of k are in the reciprocal axes of the conventional cell.", "The remaining notes are on the crystal's structure and ground state.", "Without spin–orbit coupling, the gap in r²SCAN+rVV10 of a compound of Pb, Bi or Po can be far wider than the real one, as it is in PbTe and Bi₂Te₃.", "With spin–orbit coupling a gap in r²SCAN+rVV10 is usually too narrow, so it needn't be nearer the real one than the gap without."], "caution": "The crystal's structure or ground state is in some doubt; see the notes after the results.", "values": {"electron_mass_mₑ": 0.21, "electron_masses_by_direction_mₑ": {"along c": 0.17, "along b": 0.24, "along a": 0.24}, "electron_density_of_states_mass_mₑ": 0.21, "effective_density_of_conduction_states_at_300_K_per_cm3": 2.4e+18, "conduction_bottom_at": "Γ", "distance_to_the_next_conduction_band_eV": 0.65, "hole_mass_mₑ": 0.69, "hole_masses_by_direction_mₑ": {"along c": 0.47, "along a": 0.85, "along b": 0.93}, "hole_density_of_states_mass_mₑ": 1.1, "effective_density_of_valence_states_at_300_K_per_cm3": 2.7e+19, "valence_top_at": "near k = (0.32, 1, 0)", "distance_to_the_next_valence_band_eV": 0.24}, "structure": {"cell": {"a": 6.778, "b": 11.41, "c": 17.686}, "sites": [["Cs", "4a", 0.0991, 0, 0], ["Cs", "4b", 0, 0.0019, 0.25], ["Cs", "8c", 0.0888, 0.3337, 0.8921], ["Zn", "4b", 0, 0.3366, 0.25], ["Bi", "8c", 0.0954, 0.328, 0.1104]], "relaxed_in": "r²SCAN+rVV10", "starting_structure": "a calculated one, made by putting other elements into a structure from the Materials Project or the Crystallography Open Database and relaxing it with the learned potential PET-OMat"}, "ground_state": {"method": "r²SCAN+rVV10", "program": "dft", "energy_above_hull_meV_per_atom": 0, "magnetic_order": "none"}, "notes_on_the_results": {"notes": ["The remaining notes are on the crystal's structure and ground state.", "Learned potentials relaxed some other structures of this formula and put them higher, and DFT didn't calculate them, so one may still be lower."]}, "run_times": {"this_property": ["r²SCAN+rVV10 single point with band energies, 6 runs (14 atoms, 48 k-points): from 22 s (bands at 26 k-points) to 99 s (bands at 244 k-points) on 16 vCPUs (Intel Xeon), summing to 7.3 min.", "BoltzTraP2, band interpolation and Boltzmann transport (14 atoms, 4 bands, 575 irreducible k-points): 8 s on 4 vCPUs (Intel Xeon).", "Together these used 2.0 vCPU-hours."]}}